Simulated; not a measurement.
{"material": "amorphous Si₅₄Al₂₄Y₂₂ oxynitride with 5% N", "nominal_atomic_percent": {"Al": 8.8, "N": 3.17, "O": 60.16, "Si": 19.8, "Y": 8.07}, "how_its_cells_were_made": "The learned potential PET-MAD-S 1.6 cooled 6 melts of about 101 atoms (starting temperature 3900 to 4300 K) at 87 to 94 K/ps, with its pressure corrected to DFT's, to 45% of their starting temperature, and then to 300 K in a few ps. VASP, in r²SCAN+rVV10 without spin, then relaxed each glass's atoms and volume at 0 K. Springs kept the hot anions from pairing. So fast a quench leaves more disorder than a real glass has, and the composition may really crystallise or unmix.", "cell": "Number 1 of 6. One cell's values scatter about the glass's.", "atoms_in_the_cell": {"Al": 9, "N": 3, "O": 61, "Si": 20, "Y": 8}, "structure": {"method": "A learned potential's quench, last relaxed in r²SCAN+rVV10 by our DFT code.", "cubic_cell_side_angstrom": 11.121, "positions_angstrom": {"Al": [[4.87, 3.39, 10.78], [0.66, 9.96, 9.31], [0.35, 2.15, 0.71], [10.79, 8.6, 0.81], [7.78, 4.69, 3.79], [5.71, 5.14, 6.42], [3.45, 10.08, 8.59], [7.28, 1.66, 2.6], [3.24, 2.04, 2.11]], "N": [[5.22, 10.72, 9.46], [0.93, 10.05, 5.22], [0.82, 5.5, 3.59]], "O": [[7.11, 3.21, 3.28], [1.19, 4.2, 8.45], [4.29, 2.24, 9.64], [9.42, 7.31, 0.5], [4.25, 9.87, 4.24], [7.54, 6.09, 10.13], [6.66, 4.85, 7.95], [7.05, 5.26, 5.32], [10.16, 7.07, 4.85], [9.71, 4.4, 8.74], [0.52, 7.34, 1.76], [8.62, 0.64, 2.93], [9.69, 0.5, 5.29], [0.08, 8.1, 7.03], [4.63, 6.53, 6.31], [2.27, 10.53, 10.05], [2.76, 7.73, 3.2], [8.82, 1.93, 9.97], [9.49, 4.55, 4.57], [0.3, 2.74, 10.25], [9.1, 1.47, 7.57], [7.32, 10.93, 6.22], [6.76, 3.49, 10.36], [3.7, 10.56, 1.25], [9.72, 9.63, 1.77], [2.46, 5.43, 1.84], [5.12, 3.51, 6.07], [3.95, 8.42, 8.22], [11.06, 8.61, 10.13], [1.22, 9.82, 1.19], [4.99, 5.06, 10.13], [0.12, 0.24, 3.24], [8.02, 10.75, 9.13], [0.49, 3.54, 1.8], [6.03, 1.69, 7.75], [10.32, 0.93, 0.94], [2.61, 8.18, 5.99], [10.64, 0.08, 9.13], [1.97, 1.29, 1.0], [7.58, 2.3, 5.79], [8.91, 3.62, 0.84], [0.16, 5.21, 6.31], [7.11, 1.51, 0.82], [5.9, 8.51, 2.09], [5.93, 0.46, 2.91], [0.92, 1.66, 5.4], [2.34, 6.32, 7.7], [8.02, 5.86, 2.49], [6.53, 8.56, 5.24], [8.93, 9.02, 6.24], [6.84, 9.0, 10.61], [1.71, 9.77, 7.88], [3.36, 0.89, 3.49], [11.05, 5.38, 10.57], [6.79, 8.92, 7.86], [5.09, 1.13, 5.32], [2.6, 3.19, 3.33], [3.62, 0.55, 7.68], [9.07, 6.63, 7.28], [2.54, 4.21, 6.14], [4.41, 2.85, 1.21]], "Si": [[6.5, 4.99, 9.58], [7.99, 2.63, 0.01], [1.31, 9.06, 6.47], [1.63, 4.28, 2.69], [9.2, 0.73, 9.02], [9.91, 0.04, 2.21], [4.78, 0.23, 3.99], [2.29, 10.82, 0.52], [10.76, 5.56, 4.79], [1.61, 4.99, 7.13], [8.47, 0.94, 6.19], [6.68, 9.83, 9.21], [3.47, 7.35, 7.13], [1.71, 6.69, 2.59], [9.8, 7.69, 6.32], [11.11, 4.11, 9.54], [0.12, 0.38, 4.9], [4.82, 1.09, 8.68], [5.99, 2.17, 6.22], [7.33, 9.3, 6.37]], "Y": [[2.9, 2.26, 5.58], [5.04, 7.89, 3.98], [9.72, 6.78, 9.5], [10.02, 5.35, 1.48], [2.11, 9.87, 3.31], [8.73, 4.46, 6.85], [5.82, 10.42, 0.89], [7.31, 7.3, 0.95]]}}, "density": {"method": "The volume that VASP's r²SCAN+rVV10 gave after the learned potential's quench.", "known_error": "It was 4% from the measured density (root mean square) in 45 oxide glasses and dense films.", "g_per_cm3": 3.06}, "thermal_conductivity": {"method": "Calculated by the harmonic theory of Allen and Feldman, in r²SCAN+rVV10 without spin, by our plane-wave PAW DFT code. That relaxed the cell's atoms again at its volume, to 0.003 eV/Å, and found its force constants by perturbation theory, at 500 eV and Γ. They were interpolated to 4×4×4 wavevectors, with the long-ranged forces of the Born charges. A mode's diffusivity sums its couplings to the others by the heat flux, and we gave that sum's delta function a Gaussian's standard deviation of 1.4 meV, which is four spacings of the lower half of the modes. The modes have Bose–Einstein statistics, and the structure is frozen at every temperature. Anharmonicity, the long free paths of sound waves, any electrons' heat and a film's interfaces are left out.", "known_error": "It usually reads low, and it failed its check on films. For about 55 bulk oxide glasses at room temperature, it gave a median 0.8 of the measured value, and 0.65 to 1.1 for eight in ten. About a quarter of those were measured as diffusivities, which we multiplied by our own heat capacities. For 19 oxide and nitride films the median was 0.8 too, but that range was 0.5 to 1.6, and it predicted the changes between one laboratory's films no better than assuming none. In–Zn and In–Ga–Zn oxides read 0.45 to 0.75, and no oxide of Hf or Zr could be checked. Other temperatures are nearly unchecked, and the cold values can be much lower still, as Si₃N₄'s was at 100 K.", "at_300_k_w_per_m_k": 0.837, "along_x_y_and_z_at_300_k_w_per_m_k": [0.815, 0.826, 0.869], "by_temperature_w_per_m_k": {"100 K": 0.408, "150 K": 0.575, "200 K": 0.692, "250 K": 0.775, "300 K": 0.837, "400 K": 0.918, "500 K": 0.967, "600 K": 0.999}}, "dielectric_response": {"method": "Perturbation theory in r²SCAN+rVV10 by our DFT code, on a shifted 2×2×2 mesh, with the ions' part from the harmonic modes at Γ. One soft mode can dominate that part in a cell.", "known_error": "These weren't themselves checked against measurements. In 356 oxide cells both constants were a median 2% above those of a method in VASP, whose static constant erred by about 25% against measured oxides. That one was 1.6 to 1.8 times too high for five of nine films with much La or Zr, and only 0.4 to 0.6 of the four highest measured constants, those of Nb₂O₅, SrTa₂O₆, LaLuO₃ and a bismuth borate.", "electronic_dielectric_constant": 2.68, "static_dielectric_constant": 7.28, "mean_born_charges_e": {"Al": 2.75, "N": -2.11, "O": -1.81, "Si": 3.17, "Y": 3.56}}, "run_times": ["r²SCAN+rVV10 relaxation, perturbation theory with a field and Allen–Feldman sums in our DFT code (101 atoms): 438 s on 16 vCPUs (AMD EPYC)."]}